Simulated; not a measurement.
{"formula": "MnMoO4", "space_group": "C2/m", "property": "relaxed structure and formation energy", "method": {"name": "r²SCAN+U (U = 1.7 eV on Mn and 2.7 eV on Mo)", "program": "dft", "known_error": "On oxides and halides with a U in our tests, it missed measured formation enthalpies by 0.03 eV per atom and volumes by 1% on average. Its competing phases and elements may have used any of our builds. Put on one zero, their energies agreed within 0.13 meV per atom in nine of ten, but about one magnetic run in fifty ended in another state."}, "notes": ["The hull is built from a list of measured and predicted phases of these elements, in the same method. Most of those were relaxed by a learned potential and then loosely by DFT, which in a few left the potential's cell as it was.", "The energies of the metals with a U, and of O₂, F₂ and Cl₂, each have a shift that is fitted to measured formation enthalpies.", "A label such as Mn1 counts that element's sites, in the structure's order.", "The formation energy is relative to Mn's fitted energy, Mo's fitted energy and O₂'s fitted energy.", "A real form can lie above another if it is made at high pressure or temperature. DFT can also misrank two forms, as r²SCAN puts rutile above anatase, and hcp Co above bcc.", "Its gap is called direct or indirect in the zone of the magnetic cell, which is twice as large as the crystal's primitive cell and folds its bands.", "In our tests on oxides of divalent Mn or Ni, the gap in r²SCAN with a U was mostly too narrow, by up to 1.8 eV.", "r²SCAN+U can choose the wrong magnetic order, or give one to a crystal that really has none."], "caution": "Some of these results are doubtful; see the notes after them.", "values": {"formation_energy_eV_per_atom": -2.05, "energy_above_hull_meV_per_atom": 17, "band_gap_eV": 2.66, "gap_is_direct": true, "least_direct_gap_eV": 2.66, "density_g_per_cm3": 4.14, "volume_Å3_per_atom": 14.38, "magnetic_order": "antiferromagnetic", "kind_of_order_is_decided_in_this_method": true, "net_moment_μB_per_formula_unit": 0.0, "dimensions_of_bonding": 3, "is_polar": false, "nearest_neighbours_Å": {"Mo–O": 1.74, "Mn–O": 2.09}, "neighbours": {"Mn1 and Mn2": "6 O at 2.09 to 2.27 Å [MnO₆ octahedron, angles 79 to 99°]", "Mo1 and Mo2": "4 O at 1.74 to 1.84 Å [MoO₄ tetrahedron, angles 106 to 118°]", "O1": "1 Mo at 1.84 Å and 3 Mn (1 at 2.24 and 2 at 2.27 Å)", "O2, O4 and O5": "1 Mo at 1.74 to 1.76 Å and 1 Mn at 2.09 to 2.12 Å (Mo–O–Mn 155 to 166°)", "O3": "1 Mo at 1.81 Å and 2 Mn at 2.16 and 2.21 Å"}, "shortest_distances_of_other_pairs_Å": {"Mn–Mn": 3.37, "Mn–Mo": 3.53}, "lowest_mixture_of_other_formulas": [{"formula": "Mo9O26", "space_group": "P2/c", "share_of_atoms": 0.486, "formation_energy_eV_per_atom": -1.916, "structure_is_from": "the Materials Project"}, {"formula": "Mn3O4", "space_group": "I4_1/amd", "share_of_atoms": 0.389, "formation_energy_eV_per_atom": -2.061}, {"formula": "MoO2", "space_group": "P4_2/mnm", "share_of_atoms": 0.125, "formation_energy_eV_per_atom": -2.052, "structure_is_from": "the Materials Project"}], "energy_above_that_mixture_meV_per_atom": -60}, "measured": ["Measured at an unlisted temperature: a = 10.469 Å, b = 9.516 Å, c = 7.143 Å and β = 106.28° (Abrahams and Reddy, Journal of Chemical Physics 43, 2533, 1965; COD 1527061). The relaxed volume is 1.1% larger. In the measured cell, the relaxed fractional coordinates put every atom within 0.04 Å of its measured place.", "The measured magnetic order is antiferromagnetic, at 5.5 K, by neutron diffraction, on a powder (doi:10.1524/zkri.1994.209.12.936).", "The measured Néel temperature is 10.7 K (quoted by the paper “Magnetic cluster excitations in the antiferromagnetic phase of a-MnMoO₄”).", "The measured direction of the moments is perpendicular to the 9.5 Å axis, at 67° and 58° to the 10.5 Å axis, for the two Mn sites, at 5.5 K, by neutron diffraction, on a powder (doi:10.1524/zkri.1994.209.12.936).", "A real order can be non-collinear, or repeat over a longer distance than any of the few arrangements that are calculated.", "Measured: density 4.02 g/cm³ (α).", "Measured: density 4.05 g/cm³ (α, 297 K, pycnometry).", "Measured: formation enthalpy -284.8 kcal/mol (298 K, solution calorimetry).", "Measured: formation enthalpy -1190 kJ/mol (298 K, thermochemical tables).", "Measured: formation enthalpy -1190 kJ/mol, or -2.06 eV/atom (298 K, thermochemical tables).", "Measured: volume 14.23 Å³/atom (diffraction)."], "structure": {"cell": {"a": 10.531, "b": 9.528, "c": 7.174, "beta": 106.48}, "sites": [["Mn", "4g", 0, 0.1835, 0], ["Mn", "4i", 0.2058, 0, 0.3628], ["Mo", "4h", 0, 0.2501, 0.5], ["Mo", "4i", 0.2696, 0, 0.9057], ["O", "4i", 0.1424, 0, 0.0367], ["O", "4i", 0.1995, 0, 0.652], ["O", "8j", 0.0419, 0.1531, 0.3094], ["O", "8j", 0.1361, 0.348, 0.03], ["O", "8j", 0.1378, 0.3539, 0.6073]], "relaxed_in": "r²SCAN+U (U = 1.7 eV on Mn and 2.7 eV on Mo)", "before_relaxation": {"source": "a measured one from the Crystallography Open Database", "space_group": "C2/m", "cell": {"a": 10.469, "b": 9.516, "c": 7.143, "beta": 106.28}, "sites": [["Mn", "4g", 0, 0.183, 0], ["Mn", "4i", 0.2047, 0, 0.3613], ["Mo", "4h", 0, 0.2516, 0.5], ["Mo", "4i", 0.2707, 0, 0.905], ["O", "4i", 0.1413, 0, 0.0365], ["O", "4i", 0.2029, 0, 0.6534], ["O", "8j", 0.0416, 0.1545, 0.3096], ["O", "8j", 0.1355, 0.3496, 0.0302], ["O", "8j", 0.1369, 0.3548, 0.6083]]}}, "notes_on_the_results": {"notes": ["A learned potential took the relaxation's first steps, and DFT finished it. Its relaxation looked for no distortion of lower symmetry, except any that an order of spins or orbitals brings. A separate calculation of its harmonic phonons, in the same method, gave an imaginary mode. That may mean that the crystal would distort at 0 K, but in a metal or a magnet it can also be only an error of that calculation. These values are for the structure as given.", "Through its 6 O, Mn1 shares edges with 3 Mn, and corners with 6 Mo. Through its 6 O, Mn2 shares edges with 2 Mn, and corners with 6 Mo. Through its 4 O, each Mo shares corners with 6 Mn.", "The crystal lies 17 meV per atom above another structure of this formula, one from the Materials Project in space group P2/c. That structure has a formation energy of −2.067 eV per atom and 11.4 Å³ per atom, and is listed with 12 atoms in its primitive cell. On its own mesh of k-points, that structure's gap is 1.2 eV in r²SCAN+U (a full calculation may find another magnetic order, and a gap that differs by about 1 eV).", "The relaxed crystal is itself among the listed phases, one from the Materials Project, and the Materials Project or the COD lists a sample in its space group.", "Occupations of the d shells' natural orbitals, out of 1 for each spin, with U = 1.7 eV on Mn and 2.7 eV on Mo: Mn1, majority 0.99 × 3, 0.98, 0.97 and minority 0.09, 0.08, 0.03 × 2, 0.02; Mn2, majority 0.99 × 3, 0.97 × 2 and minority 0.09, 0.08, 0.03 × 2, 0.02; Mo1, 0.41, 0.40, 0.39 × 2, 0.38 in both spins; Mo2, majority 0.42 × 2, 0.40, 0.39 × 2 and minority 0.40 × 2, 0.39 × 2, 0.38."]}, "run_times": {"relaxation_and_ground_state": ["The learned potential PET-OMat, first guess at the structure, which DFT may not use (24 atoms): 8 s on 4 vCPUs (AMD EPYC).", "r²SCAN+U single point, 30 runs (spin-polarised): from 7 s (24 atoms, 32 k-points) to 44 s (48 atoms, 72 k-points) on 16 vCPUs (AMD EPYC), summing to 9.1 min.", "r²SCAN+U relaxation (24 atoms, 32 k-points, spin-polarised, 6 steps): 15 s on 16 vCPUs (AMD EPYC).", "r²SCAN+U single point with band energies, 2 runs (48 atoms, 72 k-points, spin-polarised): 64 s (bands at 26 k-points) and 80 s (bands at 51 k-points) on 16 vCPUs (AMD EPYC).", "Together these used 3.1 vCPU-hours."]}}